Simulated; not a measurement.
{"formula": "LaRh3Si2", "space_group": "Imma", "property": "pair of antisites", "of": {"defect": "Rh and Si on each other's sites", "charge": 0}, "method": {"name": "r²SCAN supercell, relaxed in a fixed cell", "program": "our DFT code", "known_error": "It wasn't checked against measurement; in our tests larger cells changed it by up to 0.52 eV, and may change it by more where the two atoms aren't neighbours or leave their sites."}, "notes": ["Two nearby atoms of unlike elements, from among La, Rh and Si, were exchanged in a supercell of 60 atoms that repeats every 9.8 Å, and all atoms were relaxed in the fixed cell.", "An element's sites are numbered in the order in which the structure lists them."], "values": {"energy_to_exchange_two_nearby_atoms_eV": 3.7}, "structure": {"cell": {"a": 7.143, "b": 9.804, "c": 5.628}, "sites": [["La", "4e", 0, 0.25, 0.7096], ["Rh", "4c", 0.25, 0.25, 0.25], ["Rh", "8f", 0.2837, 0, 0], ["Si", "8h", 0, 0.0776, 0.1975]], "relaxed_in": "r²SCAN", "starting_structure": "a calculated one from the Materials Project"}, "ground_state": {"method": "r²SCAN", "program": "our DFT code", "energy_above_hull_meV_per_atom": 0, "magnetic_order": "none"}, "notes_on_the_results": {"notes": ["The cheapest pair that stays exchanged is Rh1–Si (2.48 Å), whose exchange takes 3.70 eV.", "The mean distance to the atoms that were nearest to each site goes from 2.48 to 2.42 Å with Si on Rh1's site (1 Rh and 3 Si, which end at 2.24 to 2.53 Å) and from 2.48 to 2.69 Å with Rh on Si's site (2 Si and 5 Rh, which end at 2.24 to 2.89 Å). Those atoms are each site's nearest before the swap, and needn't be so afterwards. The distances that shorten by 0.4 Å or more, to under 3.6 Å, are 1 Rh–Si from 3.38 to 2.55 Å and 1 Rh–Rh from 3.57 to 3.13 Å. One Rh atom moves by 0.7 Å.", "A learned potential (PET-OMat) gave DFT its first guesses, and found no other low minimum by pushing the atoms around this pair, leaving aside any in which it goes back. Also relaxed: Rh2–Si (2.43 Å), 0.02 eV higher; Rh2–Si (2.42 Å), 0.20 eV higher; La–Si (3.22 Å), 0.60 eV higher; La–Rh1 (5.22 Å) from a pushed guess, 1.66 eV higher; La–Rh1 (5.22 Å) from its first guess, 1.95 eV higher; La–Rh2 (5.10 Å), 2.28 eV higher; La–Si (3.34 Å), 3.01 eV higher. Part of that comparison is only on the relaxation's coarser k-points. La–Rh1 (3.14 Å), La–Rh2 (3.13 Å), La–Rh1 (3.53 Å) and La–Rh2 (3.58 Å) don't count, since on relaxing one of the two atoms goes back to its own site. La–Rh1 (5.22 Å), which is much dearer, fails a check, so its own energy is unsure. One La lies 6.2 Å away, about as far as the supercell reaches, yet its bond to one Rh, which is 6.2 Å from the defect, goes from 3.14 to 3.41 Å. So the distortion may be that of the defect and its copies together, and a lone one's may differ. Further pairs were relaxed only with that potential, which puts La–Si (3.25 Å), La–Rh2 (5.31 Å) and La–Rh1 (5.95 Å) higher, though it can misrank them.", "The remaining notes are on the crystal's structure and ground state.", "An estimate puts this formula's other structure higher. It rests on a stored DFT result in ABINIT's r²SCAN, shifted by a fit to the scale of our DFT code's r²SCAN. Only the shift depends on a structure that a learned potential relaxed."]}, "run_times": {"this_property": ["The learned potential PET-OMat, relaxations of a supercell with an antisite pair, 2 runs (60 atoms): 51 s (4 defect positions) and 62 s (10 defect positions) on 16 vCPUs (AMD EPYC).", "Our DFT code, r²SCAN relaxation in a fixed cell, 14 runs (60 atoms, 18 k-points): from 42 s (6 steps) to 3.5 min (25 steps) on 16 vCPUs (AMD EPYC), summing to 23 min.", "Our DFT code, r²SCAN single point, 28 runs: from 22 s (12 atoms, 800 k-points) to 4.9 min (60 atoms, 160 k-points) on 16 vCPUs, summing to 46 min.", "Our DFT code, r²SCAN single point (12 atoms, 90 k-points): 22 s on 4 vCPUs (AMD EPYC).", "Together these used 19 vCPU-hours.", "Its runs, timed or not, include those on the perfect crystal."]}}